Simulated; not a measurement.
{"material": "amorphous Si₅₈Mg₂₁P₂₁ oxide", "nominal_atomic_percent": {"Mg": 7.25, "O": 65.46, "P": 7.25, "Si": 20.03}, "how_its_cells_were_made": "The learned potential PET-MAD-S 1.6 cooled 6 melts of about 101 atoms (starting temperature 3800 to 4300 K) at 83 to 95 K/ps, with its pressure corrected to DFT's, to 45% of their starting temperature, and then to 300 K in a few ps. VASP, in r²SCAN+rVV10 without spin, then relaxed each glass's atoms and volume at 0 K. Springs kept the hot anions from pairing. So fast a quench leaves more disorder than a real glass has, and the composition may really crystallise or unmix.", "cell": "Number 5 of 6. One cell's values scatter about the glass's.", "atoms_in_the_cell": {"Mg": 8, "O": 65, "P": 6, "Si": 21}, "structure": {"method": "A learned potential's quench, last relaxed in r²SCAN+rVV10 by our DFT code.", "cubic_cell_side_angstrom": 10.987, "positions_angstrom": {"Mg": [[10.2, 5.95, 9.43], [8.76, 0.47, 10.04], [3.78, 3.82, 1.48], [7.27, 6.09, 7.77], [5.16, 3.87, 7.94], [0.63, 0.64, 1.38], [6.08, 2.55, 0.03], [5.33, 7.66, 5.03]], "O": [[8.3, 9.61, 7.79], [6.37, 8.0, 8.19], [1.42, 0.94, 10.64], [8.59, 6.11, 3.79], [5.87, 10.75, 7.92], [2.33, 3.87, 0.19], [0.18, 5.64, 0.29], [4.2, 10.91, 9.92], [9.64, 7.18, 1.91], [5.1, 5.81, 8.38], [4.05, 7.78, 6.42], [7.34, 10.29, 10.43], [2.73, 3.41, 7.62], [5.44, 4.38, 0.47], [1.58, 7.78, 5.55], [6.35, 6.68, 10.4], [9.09, 8.32, 5.74], [6.56, 9.15, 5.89], [4.99, 6.72, 1.62], [7.24, 4.12, 8.0], [1.13, 7.6, 1.7], [10.82, 8.87, 7.65], [3.5, 1.19, 3.69], [2.73, 9.23, 0.43], [7.89, 2.73, 0.92], [5.3, 2.2, 9.15], [1.62, 3.06, 3.37], [2.21, 7.81, 8.02], [1.13, 1.54, 8.18], [6.11, 1.08, 3.81], [5.15, 5.8, 4.03], [4.34, 8.28, 9.7], [9.71, 1.0, 0.89], [0.28, 5.3, 2.94], [10.31, 3.36, 4.59], [9.04, 5.14, 5.99], [8.24, 10.54, 4.48], [0.41, 4.35, 6.76], [4.8, 1.87, 1.43], [5.29, 9.52, 0.9], [8.61, 1.69, 3.09], [1.75, 10.24, 8.81], [10.23, 3.14, 1.98], [8.11, 2.07, 9.17], [3.91, 7.79, 3.56], [4.89, 3.37, 3.38], [9.07, 7.01, 8.17], [10.45, 0.07, 9.3], [7.36, 8.15, 3.65], [0.69, 8.17, 10.08], [4.95, 3.85, 6.03], [6.98, 6.4, 5.81], [7.61, 8.27, 1.22], [2.61, 5.79, 6.75], [3.12, 5.43, 2.57], [7.13, 4.24, 4.57], [7.33, 10.73, 1.99], [1.22, 5.19, 9.03], [1.85, 1.71, 5.65], [7.36, 5.83, 1.72], [2.59, 6.53, 10.82], [9.24, 2.83, 7.07], [0.96, 0.59, 3.23], [9.44, 4.24, 9.15], [3.66, 0.97, 7.5]], "P": [[2.6, 7.38, 6.52], [7.91, 5.52, 4.98], [0.9, 0.49, 9.31], [9.05, 2.16, 1.67], [8.49, 3.31, 8.42], [4.14, 6.46, 2.91]], "Si": [[7.9, 9.02, 4.91], [1.7, 5.18, 10.64], [8.07, 7.17, 2.38], [5.35, 7.15, 9.19], [6.71, 9.45, 7.54], [0.03, 6.41, 1.8], [2.38, 1.87, 7.15], [9.33, 8.4, 7.36], [1.95, 1.54, 4.0], [1.09, 8.78, 8.61], [7.53, 0.48, 3.36], [1.84, 7.9, 0.28], [1.76, 4.71, 7.54], [0.15, 3.73, 3.24], [4.85, 1.76, 3.02], [4.79, 0.74, 8.66], [6.92, 9.66, 0.83], [6.07, 5.83, 0.76], [10.04, 3.85, 6.09], [4.19, 9.53, 10.74], [5.44, 4.25, 4.62]]}}, "density": {"method": "The volume that VASP's r²SCAN+rVV10 gave after the learned potential's quench.", "known_error": "It was 4% from the measured density (root mean square) in 45 oxide glasses and dense films.", "g_per_cm3": 2.52}, "thermal_conductivity": {"method": "Calculated by the harmonic theory of Allen and Feldman, in r²SCAN+rVV10 without spin, by our plane-wave PAW DFT code. That relaxed the cell's atoms again at its volume, to 0.003 eV/Å, and found its force constants by perturbation theory, at 500 eV and Γ. They were interpolated to 4×4×4 wavevectors, with the long-ranged forces of the Born charges. A mode's diffusivity sums its couplings to the others by the heat flux, and we gave that sum's delta function a Gaussian's standard deviation of 1.5 meV, which is four spacings of the lower half of the modes. The modes have Bose–Einstein statistics, and the structure is frozen at every temperature. Anharmonicity, the long free paths of sound waves, any electrons' heat and a film's interfaces are left out.", "known_error": "It usually reads low, and it failed its check on films. For about 55 bulk oxide glasses at room temperature, it gave a median 0.8 of the measured value, and 0.65 to 1.1 for eight in ten. About a quarter of those were measured as diffusivities, which we multiplied by our own heat capacities. For 19 oxide and nitride films the median was 0.8 too, but that range was 0.5 to 1.6, and it predicted the changes between one laboratory's films no better than assuming none. In–Zn and In–Ga–Zn oxides read 0.45 to 0.75, and no oxide of Hf or Zr could be checked. Other temperatures are nearly unchecked, and the cold values can be much lower still, as Si₃N₄'s was at 100 K.", "at_300_k_w_per_m_k": 0.829, "along_x_y_and_z_at_300_k_w_per_m_k": [0.836, 0.72, 0.93], "by_temperature_w_per_m_k": {"100 K": 0.403, "150 K": 0.567, "200 K": 0.683, "250 K": 0.766, "300 K": 0.829, "400 K": 0.914, "500 K": 0.968, "600 K": 1.0}}, "dielectric_response": {"method": "Perturbation theory in r²SCAN+rVV10 by our DFT code, on a shifted 2×2×2 mesh, with the ions' part from the harmonic modes at Γ. One soft mode can dominate that part in a cell.", "known_error": "These weren't themselves checked against measurements. In 356 oxide cells both constants were a median 2% above those of a method in VASP, whose static constant erred by about 25% against measured oxides. That one was 1.6 to 1.8 times too high for five of nine films with much La or Zr, and only 0.4 to 0.6 of the four highest measured constants, those of Nb₂O₅, SrTa₂O₆, LaLuO₃ and a bismuth borate.", "electronic_dielectric_constant": 2.33, "static_dielectric_constant": 5.19, "mean_born_charges_e": {"Mg": 2.06, "O": -1.6, "P": 3.3, "Si": 3.23}}, "run_times": ["r²SCAN+rVV10 relaxation, perturbation theory with a field and Allen–Feldman sums in our DFT code (100 atoms): 437 s on 16 vCPUs (AMD EPYC)."]}